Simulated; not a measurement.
{"formula": "BaAu2GaSi", "space_group": "P4/nmm", "property": "Mössbauer parameters", "of": {"nucleus": "197Au"}, "method": {"name": "r²SCAN", "program": "dft", "known_error": "Those of linear gold(I) were 11 to 38% too small, and those of square-planar gold(III) up to 1.9 mm/s off, most of all where the measured one is near zero."}, "notes": ["Spin–orbit coupling is left out, which can move the gradients at and beside Au. In our tests it moved some heavy elements' by next to nothing, and Bi's in Bi₂Se₃ by over half.", "The line was fitted to shifts from −1.47 to +2.45 mm/s, so one outside that range may be further off."], "caution": "Some of these results are doubtful; see the notes after them.", "values": {"sites": {"Au1": {"isomer_shift_mm_per_s": null, "quadrupole_splitting_mm_per_s": 0.08}, "Au2": {"isomer_shift_mm_per_s": null, "quadrupole_splitting_mm_per_s": -0.73, "Vzz_1e21_V_per_m2": -6.85, "asymmetry": 0, "Vzz_axis": "along c (towards a neighbouring Si)"}}}, "structure": {"origin_choice": 2, "cell": {"a": 4.562, "c": 10.53}, "sites": [["Ba", "2c", 0.25, 0.25, 0.2475], ["Au", "2a", 0.75, 0.25, 0], ["Au", "2c", 0.25, 0.25, 0.6337], ["Ga", "2b", 0.75, 0.25, 0.5], ["Si", "2c", 0.25, 0.25, 0.8767]], "relaxed_in": "r²SCAN", "starting_structure": "a calculated one from the Open Quantum Materials Database"}, "ground_state": {"method": "r²SCAN", "program": "dft", "energy_above_hull_meV_per_atom": 21, "magnetic_order": "none"}, "notes_on_the_results": {"notes": ["The parameters are for atoms at rest. Velocities are for the γ ray of 77.3 keV. The splitting has the sign of eQVzz, for the ground level's tabulated quadrupole moment Q of +547 mb (Stone, IAEA, INDC(NDS)-0833, 2021). A site's number counts its element's sites in the structure's order.", "At Au1 the isomer shift comes out as +2.99 mm/s.", "At Au1, a coarser mesh of k-points changes the quadrupole splitting by 0.05 mm/s.", "So its gradient, in 10²¹ V/m², isn't given as a value: Vzz = +0.72 along c and η = 0.", "At Au2 the isomer shift comes out as +4.54 mm/s.", "By Löwdin's projections in the DFT code, Au1's d orbitals hold 9.58 electrons, and dxy + dx²−y² − (dxz + dyz)/2 − dz² is 0.00, with z along the axis of Vzz; Au2's d orbitals hold 9.55 electrons, and dxy + dx²−y² − (dxz + dyz)/2 − dz² is +0.01, with z along the axis of Vzz. These counts move charge from anions to cations, so they compare only between sites with like neighbours, and to about 0.03 electron. A positive imbalance makes Vzz more positive, but uneven p orbitals, which aren't counted, often outweigh it.", "The isomer shift is against a source in Pt, from the density at the nucleus by a straight line that is fitted to the measured shifts of 12 sites. It misses those by nearly a fifth of their range, so the shift isn't given as a value."]}, "run_times": {"this_property": ["r²SCAN single point with electric field gradients (10 atoms, 1,800 k-points): 77 s on 4 vCPUs (Intel Xeon).", "r²SCAN single point with electric field gradients on a coarser k-mesh as a check (10 atoms, 800 k-points): 58 s on 4 vCPUs (Intel Xeon).", "r²SCAN single point (10 atoms, 384 k-points): 27 s on 4 vCPUs (AMD EPYC).", "Together these used 11 vCPU-minutes."]}}